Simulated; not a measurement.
{"formula": "Mg2Rh5GeB2", "space_group": "P4/mbm", "property": "barrier to an atom's migration", "of": {"atom": "Rh", "mechanism": "interstitial", "path": "the easiest that leads in all three directions"}, "method": {"name": "r²SCAN in a supercell, on paths from nudged elastic bands in the learned potential PET-OMat", "program": "The DFT code, with UPET 0.3.1 and ASE 3.30 for the paths", "known_error": ""}, "notes": ["The barrier is the least energy, above the lowest form of one isolated interstitial, at which the hops that were found join into one network in three directions. The energy to make the interstitial, its binding to other defects, and zero-point motion are left out.", "The potential's own figures and the hops' lengths come from structures that the learned potential PET-OMat relaxed and DFT didn't. The potential was trained on PBE.", "Within one search, any second potential only recalculates the energies, with no atom moved, and its figures aren't given here.", "An element's sites are numbered in the order in which the structure lists them.", "The search follows a limited number of forms and hops, and can miss a lower path.", "Fixed settings of the search for hops, unless a run says otherwise: BFGS relaxes the defect's forms to 0.015 eV/Å or for 150 steps, whichever comes first. Each hop is first relaxed halfway along, in up to 5 of the roomiest ways past the atoms in between. Only hops that may bear on a barrier, and a few more, get a band, by one of those ways. Another way gets one only if its middle lies below that band's top, so a lower way can be missed. A band starts with 5 to 9 images between its ends, and has springs of 1 eV/Å² and the improved tangent. FIRE moves it to 0.3 eV/Å or for 25 steps, and then, with its top image climbing and looser limits for the others, to 0.04 eV/Å or for 80 steps. A band that passes a resting place is split there. A top image that hasn't settled is then moved on its own, by BFGS. A hop is given up if its ends relax to other places, if over 0.12 eV/Å is left on its top image, or if an atom jumps over 2.2 Å between images. In a larger cell BFGS relaxes each form and saddle to 0.01 eV/Å or for 110 steps, with a saddle kept from moving along its unstable mode, or along its band if none is found. It counts as lost there if its fastest atom's distance to one of its 4 nearest neighbours changes by over 0.3 Å. Any band still running 120 minutes into the search is stopped, and so is any relaxation at 180 minutes.", "Fixed settings of the denser bands in PET-OMat: up to 12 hops that still have no saddle, and may decide the easiest path or the barrier that was asked for, get such bands from two starts, and keep the lower. Those have 7 to 35 images between their ends, whatever number the run has set, and springs of 5 eV/Å². FIRE moves them whole for up to 250 steps, and only then do their top images climb, by BFGS. They are given up 220 minutes into the search, and in this potential the search's other two limits on time are 180 minutes longer than usual.", "Fixed settings of DFT's correction of a hop: it takes up to 10 quasi-Newton steps, which start from the potential's force constants and move no atom over 0.2 Å. They end once the next is predicted to change the energy by under 0.02 eV, or 0.06 after the last that is allowed, and that change is added. A saddle whose first forces reach 0.15 eV/Å (rms) is also tested by a step off it, if any step is left."], "caution": "Some of these results are doubtful; see the notes after them.", "values": {"barrier_in_all_three_directions_eV": 1.77, "hops_calculated_in_DFT": [{"between": "form B and form B", "atoms_move_by_Å": [1.89, 1.12, 1.12], "saddle_above_the_lowest_form_eV": 1.77}, {"between": "form A and form B", "atoms_move_by_Å": [2.82, 1.12], "saddle_above_the_lowest_form_eV": 1.77}], "neighbours_of_the_atom_that_moves_farthest": {"at_the_limiting_saddle": "2 B at 2.17 Å and 2 Mg at 2.20 Å", "nearest_other_atom_there": "Rh at 2.39 Å", "nearest_B_there_had_they_not_moved": "2.33 Å"}, "by_the_learned_potential_alone": {"barrier_in_all_three_directions_without_size_correction_eV": 1.61, "energies_along_the_limiting_hop_without_size_correction_eV": [0.76, 1.06, 1.45, 1.61, 1.45, 1.05, 0.78], "limiting_hop_bows_by_Å": 0.0}}, "structure": {"cell": {"a": 9.331, "c": 2.909}, "sites": [["Mg", "4g", 0.1746, 0.6746, 0], ["Rh", "2c", 0, 0.5, 0.5], ["Rh", "8j", 0.0726, 0.2131, 0.5], ["Ge", "2a", 0, 0, 0], ["B", "4g", 0.375, 0.875, 0]], "relaxed_in": "r²SCAN", "starting_structure": "a measured one from the Crystallography Open Database"}, "ground_state": {"method": "r²SCAN", "program": "dft", "energy_above_hull_meV_per_atom": 0, "magnetic_order": "none"}, "notes_on_the_results": {"notes": ["The supercell has 60 atoms and repeats every 8.7 Å, with the crystal's lattice held. The interstitial is neutral, since the crystal is a metal. PET-MAD was tried first, but didn't reach the saddle of a hop that might decide the barrier.", "As the potential relaxes it in this supercell, without DFT, the interstitial can rest in several forms. Form A is at (0.23, 0.07, 0.00), with 1 B at 2.17 Å, 1 Mg at 2.25 Å, 1 Ge at 2.38 Å and 4 Rh at 2.41 to 2.63 Å. Form B, which is 0.76 eV higher, is a pair of Rh atoms 2.37 Å apart, in place of one on a site of Rh2.", "The path also needs 2 other kinds of hop, with lower saddles, which this calculation left to the potential.", "The barrier isn't corrected for the strain between the defect and its periodic copies, which is often worth 0.1 eV. The potential's correction, from a cell of 240 atoms (15.8 Å), wasn't applied, since not every form and saddle could be followed into that cell. With the larger cell's energies, the potential's own barrier would go from 1.61 to 1.89 eV. No elastic band was run there, and its forms and saddles were only relaxed again, so one of them may have turned into another.", "On the potential's interstitial and saddle, r²SCAN found forces of 0.09 eV/Å (rms). Relaxing them in r²SCAN moved atoms by up to 0.04 Å. That took 1 step for the interstitial and 1 step for the saddle.", "Of 16 candidate hops, the potential has a finished band for 11. The search dropped 2 of the 16 beforehand, for lying over about 5 eV halfway or for sliding to another resting place. With no correction for the cell's size, it has the limiting hop's top at 1.61 eV. The lowest hops that this calculation left to the potential are one from form A to form A, in which 2 atoms move together, by 2.46 and 1.94 Å, with its top at 0.38 eV; one from form A to form B, in which 2 atoms move together, by 1.45 and 1.27 Å, at 0.80 eV; one from form A to form B, in which 3 atoms move, but not in step, by 2.11, 1.94 and 1.27 Å, at 0.81 eV. Those with no finished band include one from form A to form A, in which 2 atoms move, by 1.98 and 1.94 Å, whose roughly relaxed middle lies at 1.95 eV.", "The easiest path, which crosses the crystal along c, takes 0.23 eV with a size correction, by a calculation that rests partly on structures which only the potential PET-MAD relaxed."]}, "run_times": {"this_property": ["The learned potential PET-MAD, relaxations and nudged elastic bands for an interstitial's hops, then single points of the smaller cell in PET-OMat (61 atoms, at least 14 paths, minima and saddles relaxed again with 241 atoms): 4.5 h on 16 vCPUs (AMD EPYC).", "The learned potential PET-OMat, relaxations and nudged elastic bands for an interstitial's hops, then single points of the smaller cell in PET-MAD (61 atoms, at least 11 paths, minima and saddles relaxed again with 241 atoms): 65 min on 16 vCPUs (AMD EPYC).", "The learned potential PET-OMat, finite-difference Hessian to precondition DFT's steps, 3 runs (61 atoms): 25 to 28 s each on 4 vCPUs (Intel Xeon), summing to 79 s.", "r²SCAN single point, 6 runs (61 atoms, 5×5×5 k-mesh): 1.9 to 3.3 min each on 16 vCPUs (AMD EPYC), summing to 16 min.", "Together these used 94 vCPU-hours."]}}